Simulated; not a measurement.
{"material": "amorphous Hf₂P₂O₉ on GaN", "family": "amorphous insulators on GaN and silicon carbide", "design": {"channel": "GaN", "host": "P", "guest": "Hf", "share": 0.5, "nitrogen": 0}, "what": "one periodic stack of amorphous Hf₂P₂O₉ and GaN(0001), with two interfaces", "formula": "Ga120Hf16H18N120O81P16", "method": "Quenched from the melt with the learned potential PET-MAD, and partly relaxed in r²SCAN with the channel's inner planes held. The barriers use this stack's line-up, HSE06 edges for the channel, and dielectric-dependent PBE0 edges for the vibrating glass. The channel is two mirrored halves, whose backs are capped with hydrogen and face each other across a gap.", "check_against_measurements": {"summary": "Barriers for holes were compared with 18 photoemission values from three groups, mostly of simple oxides on GaN. A change of insulator within one group's values was 0.63 eV off, against 1.03 eV for predicting no change, but among the metal oxides alone it was hardly better than predicting no change. Barriers for electrons failed the same check (1.6 eV off, no better than no change), and oxynitrides, the interface's own dipole and the other properties are unchecked.", "properties": {"barrier for holes": {"bar": "missed, with an error in a change of 0.63 eV, where 0.5 was allowed and predicting no change gives 1.03", "least_change_taken_as_resolved": "0.65 eV"}}, "failed": {"barrier for electrons": "an error in a change of 1.63 eV, against a bar of 0.50 and 1.60 for predicting no change"}}, "known_limit": "Against 12 measured cases on GaN and SiC, ten of this method's conduction edges were within about 0.8 eV, as often high as low. MgO's was about 3 eV too low, and that of an oxide of Al and Ti 1.5 eV too high. So a change in the barrier for electrons between insulators was no better than predicting none.", "caveats": ["By our own rule, a cell is partly crystallised if its cations' strongest Bragg peak is over half a perfect crystal's. Glassy ones have 0.15 to 0.4 of it, and some lie between.", "The hybrid's gaps of these glasses can miss those of real films by about 2 eV either way. Silica's is 9.9 eV against a measured 8.9 (Afanas'ev and Stesmans, 2000), and MgO's barriers on GaN are 2.3 eV for holes and 0.1 for electrons, against a measured 1.2 and 2.8 (Supardan and colleagues, 2019)."], "against_photoemission": "This very pair wasn't compared. In the check's HfO₂ on GaN, the barrier for holes is 0.31 eV above the median of 2 series of measurements (whose values span 1.3 eV). This design may miss by another amount.", "quench_ps": 13.8, "partly_crystallised": false, "strongest_bragg_peak_of_the_cations": 0.256, "barriers_ev": {"electrons": 3.338, "holes": 1.826}, "r2scan_gap_at_one_k_point_ev": 2.25, "largest_force_left_ev_angstrom": 0.028, "structure_from_learned_potential": {"lattice_angstrom": [[9.567, 5.524, 0.0], [-9.567, 5.524, 0.0], [0.0, 0.0, 46.708]], "sites_fractional": [["Ga", 0.9985, 0.4969, 0.5984], ["Ga", 0.1675, 0.8299, 0.6034], ["Ga", 0.9978, 0.9988, 0.6035], ["Ga", 0.1618, 0.3286, 0.6006], ["Ga", 0.3326, 0.6629, 0.5981], ["Ga", 0.3379, 0.1696, 0.6034], ["Ga", 0.4973, 0.4962, 0.6022], ["Ga", 0.6635, 0.8334, 0.6003], ["Ga", 0.4974, 0.994, 0.5996], ["Ga", 0.6607, 0.3305, 0.5996], ["Ga", 0.8321, 0.6653, 0.5937], ["Ga", 0.8307, 0.1678, 0.5989], ["N", 0.1648, 0.6656, 0.5873], ["N", 0.3295, 0.9971, 0.5887], ["N", 0.166, 0.1622, 0.5886], ["N", 0.33, 0.494, 0.587], ["N", 0.4986, 0.8297, 0.5846], ["N", 0.4996, 0.3339, 0.5861], ["N", 0.6651, 0.6665, 0.5874], ["N", 0.8321, 0.9997, 0.5878], ["N", 0.6604, 0.1632, 0.5862], ["N", 0.8307, 0.4983, 0.5855], ["N", 0.0022, 0.8325, 0.5882], ["N", 0.999, 0.3315, 0.5853], ["Ga", 0.1667, 0.6674, 0.5451], ["Ga", 0.3328, 0.0002, 0.5462], ["Ga", 0.1673, 0.1661, 0.5463], ["Ga", 0.3327, 0.4984, 0.5453], ["Ga", 0.5001, 0.8334, 0.5441], ["Ga", 0.4995, 0.3331, 0.5452], ["Ga", 0.6643, 0.6662, 0.5447], ["Ga", 0.8336, 0.0, 0.5456], ["Ga", 0.6655, 0.166, 0.5448], ["Ga", 0.8326, 0.4983, 0.5439], ["Ga", 0.0027, 0.8355, 0.5452], ["Ga", 0.0005, 0.3328, 0.5444], ["N", 0.0, 0.5, 0.5314], ["N", 0.1667, 0.8333, 0.5314], ["N", 0.0, 0.0, 0.5314], ["N", 0.1667, 0.3333, 0.5314], ["N", 0.3333, 0.6667, 0.5314], ["N", 0.3333, 0.1667, 0.5314], ["N", 0.5, 0.5, 0.5314], ["N", 0.6667, 0.8333, 0.5314], ["N", 0.5, 0.0, 0.5314], ["N", 0.6667, 0.3333, 0.5314], ["N", 0.8333, 0.6667, 0.5314], ["N", 0.8333, 0.1667, 0.5314], ["Ga", 0.0, 0.5, 0.4895], ["Ga", 0.1667, 0.8333, 0.4895], ["Ga", 0.0, 0.0, 0.4895], ["Ga", 0.1667, 0.3333, 0.4895], ["Ga", 0.3333, 0.6667, 0.4895], ["Ga", 0.3333, 0.1667, 0.4895], ["Ga", 0.5, 0.5, 0.4895], ["Ga", 0.6667, 0.8333, 0.4895], ["Ga", 0.5, 0.0, 0.4895], ["Ga", 0.6667, 0.3333, 0.4895], ["Ga", 0.8333, 0.6667, 0.4895], ["Ga", 0.8333, 0.1667, 0.4895], ["N", 0.1667, 0.6667, 0.4758], ["N", 0.3333, 1.0, 0.4758], ["N", 0.1667, 0.1667, 0.4758], ["N", 0.3333, 0.5, 0.4758], ["N", 0.5, 0.8333, 0.4758], ["N", 0.5, 0.3333, 0.4758], ["N", 0.6667, 0.6667, 0.4758], ["N", 0.8333, 1.0, 0.4758], ["N", 0.6667, 0.1667, 0.4758], ["N", 0.8333, 0.5, 0.4758], ["N", 0.0, 0.8333, 0.4758], ["N", 1.0, 0.3333, 0.4758], ["Ga", 0.1667, 0.6667, 0.4339], ["Ga", 0.3333, 1.0, 0.4339], ["Ga", 0.1667, 0.1667, 0.4339], ["Ga", 0.3333, 0.5, 0.4339], ["Ga", 0.5, 0.8333, 0.4339], ["Ga", 0.5, 0.3333, 0.4339], ["Ga", 0.6667, 0.6667, 0.4339], ["Ga", 0.8333, 1.0, 0.4339], ["Ga", 0.6667, 0.1667, 0.4339], ["Ga", 0.8333, 0.5, 0.4339], ["Ga", 0.0, 0.8333, 0.4339], ["Ga", 1.0, 0.3333, 0.4339], ["N", 0.0, 0.5, 0.4202], ["N", 0.1667, 0.8333, 0.4202], ["N", 0.0, 0.0, 0.4202], ["N", 0.1667, 0.3333, 0.4202], ["N", 0.3333, 0.6667, 0.4202], ["N", 0.3333, 0.1667, 0.4202], ["N", 0.5, 0.5, 0.4202], ["N", 0.6667, 0.8333, 0.4202], ["N", 0.5, 0.0, 0.4202], ["N", 0.6667, 0.3333, 0.4202], ["N", 0.8333, 0.6667, 0.4202], ["N", 0.8333, 0.1667, 0.4202], ["Ga", 0.0, 0.5, 0.3783], ["Ga", 0.1667, 0.8333, 0.3783], ["Ga", 0.0, 0.0, 0.3783], ["Ga", 0.1667, 0.3333, 0.3783], ["Ga", 0.3333, 0.6667, 0.3783], ["Ga", 0.3333, 0.1667, 0.3783], ["Ga", 0.5, 0.5, 0.3783], ["Ga", 0.6667, 0.8333, 0.3783], ["Ga", 0.5, 0.0, 0.3783], ["Ga", 0.6667, 0.3333, 0.3783], ["Ga", 0.8333, 0.6667, 0.3783], ["Ga", 0.8333, 0.1667, 0.3783], ["N", 0.1667, 0.6667, 0.3646], ["N", 0.3333, 1.0, 0.3646], ["N", 0.1667, 0.1667, 0.3646], ["N", 0.3333, 0.5, 0.3646], ["N", 0.5, 0.8333, 0.3646], ["N", 0.5, 0.3333, 0.3646], ["N", 0.6667, 0.6667, 0.3646], ["N", 0.8333, 1.0, 0.3646], ["N", 0.6667, 0.1667, 0.3646], ["N", 0.8333, 0.5, 0.3646], ["N", 0.0, 0.8333, 0.3646], ["N", 1.0, 0.3333, 0.3646], ["H", 0.3333, 1.0, 0.3427], ["H", 0.1667, 0.1667, 0.3427], ["H", 0.3333, 0.5, 0.3427], ["H", 0.5, 0.8333, 0.3427], ["H", 0.6667, 0.6667, 0.3427], ["H", 0.6667, 0.1667, 0.3427], ["H", 0.8333, 0.5, 0.3427], ["H", 0.0, 0.8333, 0.3427], ["H", 1.0, 0.3333, 0.3427], ["Ga", 0.9969, 0.4972, 0.0003], ["Ga", 0.1656, 0.8335, 0.0038], ["Ga", 0.9928, 0.0061, 0.9999], ["Ga", 0.1677, 0.336, 0.0005], ["Ga", 0.3362, 0.6662, 0.9997], ["Ga", 0.3254, 0.1587, 1.0], ["Ga", 0.501, 0.5003, 0.9989], ["Ga", 0.6687, 0.8321, 0.9997], ["Ga", 0.4995, 0.9975, 0.0007], ["Ga", 0.6565, 0.3244, 0.9978], ["Ga", 0.8366, 0.6645, 0.9997], ["Ga", 0.8269, 0.167, 0.0009], ["N", 0.1664, 0.6643, 0.0133], ["N", 0.333, 0.9997, 0.015], ["N", 0.1643, 0.1656, 0.0135], ["N", 0.336, 0.5002, 0.0138], ["N", 0.502, 0.8322, 0.0139], ["N", 0.492, 0.329, 0.0124], ["N", 0.6696, 0.6647, 0.0132], ["N", 0.8266, 0.0002, 0.0147], ["N", 0.662, 0.167, 0.0145], ["N", 0.8264, 0.493, 0.0128], ["N", 0.9965, 0.8369, 0.0134], ["N", 0.9986, 0.3336, 0.0143], ["Ga", 0.1671, 0.6655, 0.0556], ["Ga", 0.3344, 0.001, 0.0562], ["Ga", 0.1666, 0.1665, 0.0554], ["Ga", 0.3342, 0.5, 0.0554], ["Ga", 0.5008, 0.8334, 0.0554], ["Ga", 0.4992, 0.333, 0.0548], ["Ga", 0.667, 0.6664, 0.0551], ["Ga", 0.8321, 0.9999, 0.0559], ["Ga", 0.6663, 0.1673, 0.0556], ["Ga", 0.8318, 0.4984, 0.055], ["Ga", 0.9985, 0.834, 0.0556], ["Ga", 0.9998, 0.3333, 0.0556], ["N", 0.0, 0.5, 0.0693], ["N", 0.1667, 0.8333, 0.0693], ["N", 0.0, 0.0, 0.0693], ["N", 0.1667, 0.3333, 0.0693], ["N", 0.3333, 0.6667, 0.0693], ["N", 0.3333, 0.1667, 0.0693], ["N", 0.5, 0.5, 0.0693], ["N", 0.6667, 0.8333, 0.0693], ["N", 0.5, 0.0, 0.0693], ["N", 0.6667, 0.3333, 0.0693], ["N", 0.8333, 0.6667, 0.0693], ["N", 0.8333, 0.1667, 0.0693], ["Ga", 0.0, 0.5, 0.1112], ["Ga", 0.1667, 0.8333, 0.1112], ["Ga", 0.0, 0.0, 0.1112], ["Ga", 0.1667, 0.3333, 0.1112], ["Ga", 0.3333, 0.6667, 0.1112], ["Ga", 0.3333, 0.1667, 0.1112], ["Ga", 0.5, 0.5, 0.1112], ["Ga", 0.6667, 0.8333, 0.1112], ["Ga", 0.5, 0.0, 0.1112], ["Ga", 0.6667, 0.3333, 0.1112], ["Ga", 0.8333, 0.6667, 0.1112], ["Ga", 0.8333, 0.1667, 0.1112], ["N", 0.1667, 0.6667, 0.1249], ["N", 0.3333, 1.0, 0.1249], ["N", 0.1667, 0.1667, 0.1249], ["N", 0.3333, 0.5, 0.1249], ["N", 0.5, 0.8333, 0.1249], ["N", 0.5, 0.3333, 0.1249], ["N", 0.6667, 0.6667, 0.1249], ["N", 0.8333, 1.0, 0.1249], ["N", 0.6667, 0.1667, 0.1249], ["N", 0.8333, 0.5, 0.1249], ["N", 0.0, 0.8333, 0.1249], ["N", 1.0, 0.3333, 0.1249], ["Ga", 0.1667, 0.6667, 0.1668], ["Ga", 0.3333, 1.0, 0.1668], ["Ga", 0.1667, 0.1667, 0.1668], ["Ga", 0.3333, 0.5, 0.1668], ["Ga", 0.5, 0.8333, 0.1668], ["Ga", 0.5, 0.3333, 0.1668], ["Ga", 0.6667, 0.6667, 0.1668], ["Ga", 0.8333, 1.0, 0.1668], ["Ga", 0.6667, 0.1667, 0.1668], ["Ga", 0.8333, 0.5, 0.1668], ["Ga", 0.0, 0.8333, 0.1668], ["Ga", 1.0, 0.3333, 0.1668], ["N", 0.0, 0.5, 0.1805], ["N", 0.1667, 0.8333, 0.1805], ["N", 0.0, 0.0, 0.1805], ["N", 0.1667, 0.3333, 0.1805], ["N", 0.3333, 0.6667, 0.1805], ["N", 0.3333, 0.1667, 0.1805], ["N", 0.5, 0.5, 0.1805], ["N", 0.6667, 0.8333, 0.1805], ["N", 0.5, 0.0, 0.1805], ["N", 0.6667, 0.3333, 0.1805], ["N", 0.8333, 0.6667, 0.1805], ["N", 0.8333, 0.1667, 0.1805], ["Ga", 0.0, 0.5, 0.2224], ["Ga", 0.1667, 0.8333, 0.2224], ["Ga", 0.0, 0.0, 0.2224], ["Ga", 0.1667, 0.3333, 0.2224], ["Ga", 0.3333, 0.6667, 0.2224], ["Ga", 0.3333, 0.1667, 0.2224], ["Ga", 0.5, 0.5, 0.2224], ["Ga", 0.6667, 0.8333, 0.2224], ["Ga", 0.5, 0.0, 0.2224], ["Ga", 0.6667, 0.3333, 0.2224], ["Ga", 0.8333, 0.6667, 0.2224], ["Ga", 0.8333, 0.1667, 0.2224], ["N", 0.1667, 0.6667, 0.2361], ["N", 0.3333, 1.0, 0.2361], ["N", 0.1667, 0.1667, 0.2361], ["N", 0.3333, 0.5, 0.2361], ["N", 0.5, 0.8333, 0.2361], ["N", 0.5, 0.3333, 0.2361], ["N", 0.6667, 0.6667, 0.2361], ["N", 0.8333, 1.0, 0.2361], ["N", 0.6667, 0.1667, 0.2361], ["N", 0.8333, 0.5, 0.2361], ["N", 0.0, 0.8333, 0.2361], ["N", 1.0, 0.3333, 0.2361], ["H", 0.3333, 1.0, 0.258], ["H", 0.1667, 0.1667, 0.258], ["H", 0.3333, 0.5, 0.258], ["H", 0.5, 0.8333, 0.258], ["H", 0.6667, 0.6667, 0.258], ["H", 0.6667, 0.1667, 0.258], ["H", 0.8333, 0.5, 0.258], ["H", 0.0, 0.8333, 0.258], ["H", 1.0, 0.3333, 0.258], ["Hf", 0.1133, 0.826, 0.8861], ["O", 0.6233, 0.8198, 0.6393], ["O", 0.5375, 0.866, 0.8613], ["O", 0.4116, 0.9851, 0.7273], ["O", 0.1681, 0.8464, 0.9646], ["Hf", 0.9493, 0.9594, 0.6826], ["P", 0.0677, 0.4053, 0.8838], ["O", 0.9627, 0.0394, 0.9623], ["O", 0.1585, 0.3424, 0.9621], ["O", 0.5182, 0.2817, 0.9071], ["O", 0.1937, 0.5648, 0.737], ["O", 0.3582, 0.0799, 0.7733], ["P", 0.3814, 0.6091, 0.7968], ["O", 0.3124, 0.6648, 0.8159], ["O", 0.9774, 0.7856, 0.7525], ["O", 0.1601, 0.4355, 0.6846], ["P", 0.9252, 0.0682, 0.7986], ["O", 0.1567, 0.7967, 0.6436], ["O", 0.9986, 0.5229, 0.7726], ["O", 0.1365, 0.9953, 0.8686], ["O", 0.2634, 0.2688, 0.8786], ["O", 0.1781, 0.7196, 0.6953], ["O", 0.7008, 0.3484, 0.6386], ["O", 0.38, 0.6713, 0.962], ["O", 0.4768, 0.929, 0.7737], ["P", 0.4437, 0.0721, 0.6993], ["O", 0.2313, 0.2545, 0.6791], ["O", 0.6717, 0.6657, 0.8586], ["O", 0.9626, 0.1082, 0.9098], ["O", 0.9637, 0.4723, 0.6369], ["O", 0.7709, 0.0037, 0.7917], ["Hf", 0.495, 0.1206, 0.9311], ["P", 0.5478, 0.8925, 0.8935], ["P", 0.7256, 0.462, 0.7209], ["O", 0.867, 0.8924, 0.883], ["Hf", 0.0404, 0.0991, 0.8698], ["O", 0.6566, 0.8777, 0.9114], ["P", 0.7889, 0.7273, 0.8787], ["O", 0.2318, 0.8193, 0.7593], ["O", 0.1133, 0.3045, 0.6387], ["Hf", 0.8573, 0.9128, 0.9299], ["O", 0.6487, 0.4664, 0.693], ["Hf", 0.3215, 0.6138, 0.7029], ["O", 0.449, 0.4918, 0.9075], ["O", 0.0111, 0.2206, 0.7894], ["Hf", 0.6182, 0.4485, 0.9287], ["O", 0.0588, 0.9245, 0.9273], ["O", 0.0526, 0.6807, 0.9205], ["Hf", 0.6256, 0.651, 0.7153], ["Hf", 0.4423, 0.3466, 0.6702], ["Hf", 0.063, 0.661, 0.7412], ["O", 0.6028, 0.3034, 0.959], ["Hf", 0.9887, 0.2509, 0.9404], ["O", 0.5339, 0.524, 0.9591], ["P", 0.3257, 0.4211, 0.8861], ["O", 0.4378, 0.5219, 0.6965], ["O", 0.7651, 0.8108, 0.7512], ["O", 0.9764, 0.9764, 0.7811], ["O", 0.6946, 0.3163, 0.7302], ["O", 0.6904, 0.8139, 0.96], ["Hf", 0.5143, 0.6779, 0.9367], ["O", 0.707, 0.0198, 0.7302], ["P", 0.8317, 0.3414, 0.6481], ["O", 0.8771, 0.6591, 0.9602], ["P", 0.1203, 0.2928, 0.6715], ["O", 0.8228, 0.1918, 0.9624], ["P", 0.9374, 0.5842, 0.9407], ["O", 0.4994, 0.717, 0.7332], ["O", 0.4222, 0.1949, 0.7017], ["O", 0.9542, 0.0527, 0.8297], ["O", 0.7386, 0.6854, 0.912], ["O", 0.979, 0.1687, 0.6826], ["P", 0.9278, 0.8898, 0.7519], ["O", 0.8846, 0.5549, 0.7171], ["O", 0.7679, 0.7961, 0.6907], ["O", 0.8449, 0.3423, 0.6801], ["O", 0.5004, 0.4886, 0.6402], ["O", 0.4975, 0.0088, 0.9625], ["O", 0.9593, 0.3614, 0.9072], ["O", 0.387, 0.2011, 0.6403], ["O", 0.9513, 0.2934, 0.7351], ["O", 0.9701, 0.9652, 0.6412], ["O", 0.673, 0.5327, 0.7421], ["P", 0.1949, 0.9611, 0.9436], ["O", 0.33, 0.9647, 0.6775], ["Hf", 0.0722, 0.4008, 0.7649], ["O", 0.2465, 0.8142, 0.8613], ["O", 0.0752, 0.872, 0.6872], ["P", 0.4862, 0.8129, 0.6491], ["O", 0.9902, 0.5063, 0.9602], ["O", 0.2886, 0.9646, 0.9183], ["O", 0.8191, 0.2042, 0.6369], ["O", 0.2891, 0.4732, 0.7829], ["O", 0.4654, 0.7957, 0.6813], ["Hf", 0.7785, 0.2052, 0.7129], ["P", 0.1795, 0.833, 0.6755], ["O", 0.2012, 0.4277, 0.9032], ["O", 0.4113, 0.7523, 0.9036], ["O", 0.3549, 0.5194, 0.8607], ["Hf", 0.6237, 0.8867, 0.7601], ["O", 0.3564, 0.6794, 0.6371], ["O", 0.5316, 0.6945, 0.7914], ["O", 0.4879, 0.9449, 0.6378], ["O", 0.9859, 0.9933, 0.7275], ["O", 0.558, 0.0312, 0.9008], ["O", 0.037, 0.2911, 0.8623], ["Hf", 0.328, 0.6974, 0.8603], ["O", 0.5854, 0.1057, 0.6889], ["P", 0.3658, 0.9624, 0.7613], ["O", 0.2863, 0.1073, 0.9579], ["O", 0.9115, 0.7002, 0.8733], ["O", 0.1181, 0.5467, 0.8701], ["O", 0.8118, 0.4803, 0.9228]]}, "structure_after_r2scan": {"lattice_angstrom": [[9.567, 5.524, 0.0], [-9.567, 5.524, 0.0], [0.0, 0.0, 46.708]], "sites_fractional": [["Ga", 0.0024, 0.4998, 0.5979], ["Ga", 0.1715, 0.8328, 0.6038], ["Ga", 0.002, 0.0017, 0.6036], ["Ga", 0.1655, 0.3311, 0.6009], ["Ga", 0.3368, 0.6655, 0.5988], ["Ga", 0.3417, 0.1728, 0.604], ["Ga", 0.5017, 0.4985, 0.6024], ["Ga", 0.6676, 0.8353, 0.5999], ["Ga", 0.5013, 0.9966, 0.5996], ["Ga", 0.6644, 0.3326, 0.5999], ["Ga", 0.8346, 0.6665, 0.5944], ["Ga", 0.8342, 0.1701, 0.5993], ["N", 0.1694, 0.6687, 0.5874], ["N", 0.3333, 0.9998, 0.5889], ["N", 0.1698, 0.1653, 0.5886], ["N", 0.3338, 0.4967, 0.5874], ["N", 0.5018, 0.8318, 0.5846], ["N", 0.5034, 0.3359, 0.5862], ["N", 0.6683, 0.6686, 0.5871], ["N", 0.8359, 0.0023, 0.5879], ["N", 0.6644, 0.1656, 0.5863], ["N", 0.8335, 0.5, 0.5855], ["N", 0.0052, 0.8341, 0.5886], ["N", 0.0027, 0.3335, 0.5854], ["Ga", 0.1676, 0.668, 0.5453], ["Ga", 0.3333, 0.0007, 0.5464], ["Ga", 0.1678, 0.1667, 0.5464], ["Ga", 0.3332, 0.4988, 0.5455], ["Ga", 0.5003, 0.8336, 0.5441], ["Ga", 0.4999, 0.3333, 0.5453], ["Ga", 0.6648, 0.6664, 0.5448], ["Ga", 0.8341, 0.0005, 0.5457], ["Ga", 0.6659, 0.1663, 0.5449], ["Ga", 0.8326, 0.4986, 0.5439], ["Ga", 0.0029, 0.8356, 0.5454], ["Ga", 0.0009, 0.3329, 0.5445], ["N", 0.0, 0.5, 0.5314], ["N", 0.1667, 0.8333, 0.5314], ["N", 0.0, 0.0, 0.5314], ["N", 0.1667, 0.3333, 0.5314], ["N", 0.3333, 0.6667, 0.5314], ["N", 0.3333, 0.1667, 0.5314], ["N", 0.5, 0.5, 0.5314], ["N", 0.6667, 0.8333, 0.5314], ["N", 0.5, 0.0, 0.5314], ["N", 0.6667, 0.3333, 0.5314], ["N", 0.8333, 0.6667, 0.5314], ["N", 0.8333, 0.1667, 0.5314], ["Ga", 0.0, 0.5, 0.4895], ["Ga", 0.1667, 0.8333, 0.4895], ["Ga", 0.0, 0.0, 0.4895], ["Ga", 0.1667, 0.3333, 0.4895], ["Ga", 0.3333, 0.6667, 0.4895], ["Ga", 0.3333, 0.1667, 0.4895], ["Ga", 0.5, 0.5, 0.4895], ["Ga", 0.6667, 0.8333, 0.4895], ["Ga", 0.5, 0.0, 0.4895], ["Ga", 0.6667, 0.3333, 0.4895], ["Ga", 0.8333, 0.6667, 0.4895], ["Ga", 0.8333, 0.1667, 0.4895], ["N", 0.1667, 0.6667, 0.4758], ["N", 0.3333, 1.0, 0.4758], ["N", 0.1667, 0.1667, 0.4758], ["N", 0.3333, 0.5, 0.4758], ["N", 0.5, 0.8333, 0.4758], ["N", 0.5, 0.3333, 0.4758], ["N", 0.6667, 0.6667, 0.4758], ["N", 0.8333, 1.0, 0.4758], ["N", 0.6667, 0.1667, 0.4758], ["N", 0.8333, 0.5, 0.4758], ["N", 0.0, 0.8333, 0.4758], ["N", 1.0, 0.3333, 0.4758], ["Ga", 0.1667, 0.6667, 0.4339], ["Ga", 0.3333, 1.0, 0.4339], ["Ga", 0.1667, 0.1667, 0.4339], ["Ga", 0.3333, 0.5, 0.4339], ["Ga", 0.5, 0.8333, 0.4339], ["Ga", 0.5, 0.3333, 0.4339], ["Ga", 0.6667, 0.6667, 0.4339], ["Ga", 0.8333, 1.0, 0.4339], ["Ga", 0.6667, 0.1667, 0.4339], ["Ga", 0.8333, 0.5, 0.4339], ["Ga", 0.0, 0.8333, 0.4339], ["Ga", 1.0, 0.3333, 0.4339], ["N", 0.0, 0.5, 0.4202], ["N", 0.1667, 0.8333, 0.4202], ["N", 0.0, 0.0, 0.4202], ["N", 0.1667, 0.3333, 0.4202], ["N", 0.3333, 0.6667, 0.4202], ["N", 0.3333, 0.1667, 0.4202], ["N", 0.5, 0.5, 0.4202], ["N", 0.6667, 0.8333, 0.4202], ["N", 0.5, 0.0, 0.4202], ["N", 0.6667, 0.3333, 0.4202], ["N", 0.8333, 0.6667, 0.4202], ["N", 0.8333, 0.1667, 0.4202], ["Ga", 0.0, 0.5, 0.3783], ["Ga", 0.1667, 0.8333, 0.3783], ["Ga", 0.0, 0.0, 0.3783], ["Ga", 0.1667, 0.3333, 0.3783], ["Ga", 0.3333, 0.6667, 0.3783], ["Ga", 0.3333, 0.1667, 0.3783], ["Ga", 0.5, 0.5, 0.3783], ["Ga", 0.6667, 0.8333, 0.3783], ["Ga", 0.5, 0.0, 0.3783], ["Ga", 0.6667, 0.3333, 0.3783], ["Ga", 0.8333, 0.6667, 0.3783], ["Ga", 0.8333, 0.1667, 0.3783], ["N", 0.1667, 0.6667, 0.3646], ["N", 0.3333, 1.0, 0.3646], ["N", 0.1667, 0.1667, 0.3646], ["N", 0.3333, 0.5, 0.3646], ["N", 0.5, 0.8333, 0.3646], ["N", 0.5, 0.3333, 0.3646], ["N", 0.6667, 0.6667, 0.3646], ["N", 0.8333, 1.0, 0.3646], ["N", 0.6667, 0.1667, 0.3646], ["N", 0.8333, 0.5, 0.3646], ["N", 0.0, 0.8333, 0.3646], ["N", 1.0, 0.3333, 0.3646], ["H", 0.3333, 1.0, 0.3427], ["H", 0.1667, 0.1667, 0.3427], ["H", 0.3333, 0.5, 0.3427], ["H", 0.5, 0.8333, 0.3427], ["H", 0.6667, 0.6667, 0.3427], ["H", 0.6667, 0.1667, 0.3427], ["H", 0.8333, 0.5, 0.3427], ["H", 0.0, 0.8333, 0.3427], ["H", 1.0, 0.3333, 0.3427], ["Ga", 0.9962, 0.4976, 0.9997], ["Ga", 0.1663, 0.8358, 0.0036], ["Ga", 0.9946, 0.0007, 0.0028], ["Ga", 0.1665, 0.3351, 0.9997], ["Ga", 0.3366, 0.6679, 0.9995], ["Ga", 0.3257, 0.1609, 0.9999], ["Ga", 0.5021, 0.5038, 0.9989], ["Ga", 0.6702, 0.8352, 0.0003], ["Ga", 0.5008, 0.9999, 0.0002], ["Ga", 0.6571, 0.3274, 0.9979], ["Ga", 0.838, 0.666, 0.0003], ["Ga", 0.8304, 0.1659, 0.9998], ["N", 0.1655, 0.6651, 0.0125], ["N", 0.3341, 0.0018, 0.0148], ["N", 0.1658, 0.1679, 0.0139], ["N", 0.3353, 0.5009, 0.0134], ["N", 0.5021, 0.8342, 0.0139], ["N", 0.4927, 0.3312, 0.0124], ["N", 0.6712, 0.6671, 0.0134], ["N", 0.8285, 0.0019, 0.0154], ["N", 0.6659, 0.1693, 0.0136], ["N", 0.8276, 0.4939, 0.0129], ["N", 0.9976, 0.833, 0.0152], ["N", 0.9986, 0.3346, 0.0137], ["Ga", 0.1668, 0.6655, 0.0553], ["Ga", 0.3345, 0.0013, 0.0561], ["Ga", 0.1673, 0.1676, 0.0556], ["Ga", 0.3339, 0.5, 0.0551], ["Ga", 0.5007, 0.8338, 0.0554], ["Ga", 0.4991, 0.3333, 0.0548], ["Ga", 0.6674, 0.6669, 0.0552], ["Ga", 0.8318, 0.0004, 0.0562], ["Ga", 0.667, 0.1675, 0.0551], ["Ga", 0.832, 0.4984, 0.0551], ["Ga", 0.9988, 0.833, 0.0564], ["Ga", 0.9996, 0.3332, 0.0553], ["N", 0.0, 0.5, 0.0693], ["N", 0.1667, 0.8333, 0.0693], ["N", 0.0, 0.0, 0.0693], ["N", 0.1667, 0.3333, 0.0693], ["N", 0.3333, 0.6667, 0.0693], ["N", 0.3333, 0.1667, 0.0693], ["N", 0.5, 0.5, 0.0693], ["N", 0.6667, 0.8333, 0.0693], ["N", 0.5, 0.0, 0.0693], ["N", 0.6667, 0.3333, 0.0693], ["N", 0.8333, 0.6667, 0.0693], ["N", 0.8333, 0.1667, 0.0693], ["Ga", 0.0, 0.5, 0.1112], ["Ga", 0.1667, 0.8333, 0.1112], ["Ga", 0.0, 0.0, 0.1112], ["Ga", 0.1667, 0.3333, 0.1112], ["Ga", 0.3333, 0.6667, 0.1112], ["Ga", 0.3333, 0.1667, 0.1112], ["Ga", 0.5, 0.5, 0.1112], ["Ga", 0.6667, 0.8333, 0.1112], ["Ga", 0.5, 0.0, 0.1112], ["Ga", 0.6667, 0.3333, 0.1112], ["Ga", 0.8333, 0.6667, 0.1112], ["Ga", 0.8333, 0.1667, 0.1112], ["N", 0.1667, 0.6667, 0.1249], ["N", 0.3333, 1.0, 0.1249], ["N", 0.1667, 0.1667, 0.1249], ["N", 0.3333, 0.5, 0.1249], ["N", 0.5, 0.8333, 0.1249], ["N", 0.5, 0.3333, 0.1249], ["N", 0.6667, 0.6667, 0.1249], ["N", 0.8333, 1.0, 0.1249], ["N", 0.6667, 0.1667, 0.1249], ["N", 0.8333, 0.5, 0.1249], ["N", 0.0, 0.8333, 0.1249], ["N", 1.0, 0.3333, 0.1249], ["Ga", 0.1667, 0.6667, 0.1668], ["Ga", 0.3333, 1.0, 0.1668], ["Ga", 0.1667, 0.1667, 0.1668], ["Ga", 0.3333, 0.5, 0.1668], ["Ga", 0.5, 0.8333, 0.1668], ["Ga", 0.5, 0.3333, 0.1668], ["Ga", 0.6667, 0.6667, 0.1668], ["Ga", 0.8333, 1.0, 0.1668], ["Ga", 0.6667, 0.1667, 0.1668], ["Ga", 0.8333, 0.5, 0.1668], ["Ga", 0.0, 0.8333, 0.1668], ["Ga", 1.0, 0.3333, 0.1668], ["N", 0.0, 0.5, 0.1805], ["N", 0.1667, 0.8333, 0.1805], ["N", 0.0, 0.0, 0.1805], ["N", 0.1667, 0.3333, 0.1805], ["N", 0.3333, 0.6667, 0.1805], ["N", 0.3333, 0.1667, 0.1805], ["N", 0.5, 0.5, 0.1805], ["N", 0.6667, 0.8333, 0.1805], ["N", 0.5, 0.0, 0.1805], ["N", 0.6667, 0.3333, 0.1805], ["N", 0.8333, 0.6667, 0.1805], ["N", 0.8333, 0.1667, 0.1805], ["Ga", 0.0, 0.5, 0.2224], ["Ga", 0.1667, 0.8333, 0.2224], ["Ga", 0.0, 0.0, 0.2224], ["Ga", 0.1667, 0.3333, 0.2224], ["Ga", 0.3333, 0.6667, 0.2224], ["Ga", 0.3333, 0.1667, 0.2224], ["Ga", 0.5, 0.5, 0.2224], ["Ga", 0.6667, 0.8333, 0.2224], ["Ga", 0.5, 0.0, 0.2224], ["Ga", 0.6667, 0.3333, 0.2224], ["Ga", 0.8333, 0.6667, 0.2224], ["Ga", 0.8333, 0.1667, 0.2224], ["N", 0.1667, 0.6667, 0.2361], ["N", 0.3333, 1.0, 0.2361], ["N", 0.1667, 0.1667, 0.2361], ["N", 0.3333, 0.5, 0.2361], ["N", 0.5, 0.8333, 0.2361], ["N", 0.5, 0.3333, 0.2361], ["N", 0.6667, 0.6667, 0.2361], ["N", 0.8333, 1.0, 0.2361], ["N", 0.6667, 0.1667, 0.2361], ["N", 0.8333, 0.5, 0.2361], ["N", 0.0, 0.8333, 0.2361], ["N", 1.0, 0.3333, 0.2361], ["H", 0.3333, 1.0, 0.258], ["H", 0.1667, 0.1667, 0.258], ["H", 0.3333, 0.5, 0.258], ["H", 0.5, 0.8333, 0.258], ["H", 0.6667, 0.6667, 0.258], ["H", 0.6667, 0.1667, 0.258], ["H", 0.8333, 0.5, 0.258], ["H", 0.0, 0.8333, 0.258], ["H", 1.0, 0.3333, 0.258], ["Hf", 0.1153, 0.8395, 0.8864], ["O", 0.6356, 0.8256, 0.6391], ["O", 0.5436, 0.8847, 0.8615], ["O", 0.4305, 0.9966, 0.7268], ["O", 0.1573, 0.8566, 0.9649], ["Hf", 0.9706, 0.9755, 0.6832], ["P", 0.0644, 0.4185, 0.8793], ["O", 0.9721, 0.0049, 0.9653], ["O", 0.1537, 0.3472, 0.9614], ["O", 0.5102, 0.2926, 0.9081], ["O", 0.2181, 0.5784, 0.7375], ["O", 0.3834, 0.0957, 0.7728], ["P", 0.4061, 0.6281, 0.7963], ["O", 0.3408, 0.6888, 0.8151], ["O", 0.0048, 0.8039, 0.7523], ["O", 0.1803, 0.4508, 0.6852], ["P", 0.9472, 0.0826, 0.7987], ["O", 0.1731, 0.8083, 0.644], ["O", 0.0241, 0.5399, 0.7731], ["O", 0.1395, 0.0077, 0.8686], ["O", 0.261, 0.2819, 0.8809], ["O", 0.1977, 0.7359, 0.6958], ["O", 0.7069, 0.3518, 0.6389], ["O", 0.3764, 0.6785, 0.9615], ["O", 0.504, 0.947, 0.7729], ["P", 0.4661, 0.0843, 0.699], ["O", 0.2457, 0.2657, 0.6797], ["O", 0.6709, 0.6858, 0.8612], ["O", 0.9754, 0.1365, 0.9125], ["O", 0.9707, 0.4811, 0.6363], ["O", 0.7936, 0.0192, 0.791], ["Hf", 0.4881, 0.1304, 0.9315], ["P", 0.5479, 0.9087, 0.8937], ["P", 0.7507, 0.4749, 0.721], ["O", 0.8684, 0.9149, 0.8844], ["Hf", 0.0449, 0.1126, 0.8712], ["O", 0.6565, 0.8993, 0.9125], ["P", 0.7901, 0.7489, 0.8808], ["O", 0.2574, 0.8334, 0.7601], ["O", 0.1293, 0.3196, 0.6395], ["Hf", 0.8591, 0.9384, 0.9316], ["O", 0.6724, 0.4805, 0.6933], ["Hf", 0.3461, 0.6267, 0.7036], ["O", 0.4407, 0.5034, 0.9093], ["O", 0.0342, 0.2349, 0.7897], ["Hf", 0.6159, 0.4595, 0.929], ["O", 0.0596, 0.9348, 0.9247], ["O", 0.0554, 0.6836, 0.9208], ["Hf", 0.6506, 0.6624, 0.7156], ["Hf", 0.4585, 0.3572, 0.6707], ["Hf", 0.0877, 0.6768, 0.7417], ["O", 0.6075, 0.3153, 0.9591], ["Hf", 0.9944, 0.2973, 0.9376], ["O", 0.5369, 0.537, 0.9596], ["P", 0.321, 0.4348, 0.8872], ["O", 0.459, 0.5314, 0.697], ["O", 0.7897, 0.8241, 0.7512], ["O", 0.9994, 0.991, 0.7813], ["O", 0.72, 0.329, 0.73], ["O", 0.6857, 0.8285, 0.9608], ["Hf", 0.5156, 0.694, 0.9365], ["O", 0.7324, 0.0328, 0.7293], ["P", 0.8411, 0.3497, 0.648], ["O", 0.8795, 0.6543, 0.9612], ["P", 0.1372, 0.3078, 0.6721], ["O", 0.8353, 0.1754, 0.9606], ["P", 0.9349, 0.5854, 0.9396], ["O", 0.5244, 0.7298, 0.7328], ["O", 0.4456, 0.2081, 0.7014], ["O", 0.9707, 0.0638, 0.8299], ["O", 0.7405, 0.708, 0.914], ["O", 0.9942, 0.1861, 0.6837], ["P", 0.9524, 0.9059, 0.752], ["O", 0.9095, 0.5692, 0.7173], ["O", 0.7924, 0.8091, 0.6911], ["O", 0.8597, 0.3565, 0.6798], ["O", 0.5161, 0.4976, 0.6403], ["O", 0.498, 0.0191, 0.9623], ["O", 0.949, 0.3791, 0.9009], ["O", 0.3934, 0.2096, 0.6408], ["O", 0.9743, 0.3103, 0.7358], ["O", 0.9856, 0.9812, 0.6417], ["O", 0.6984, 0.5449, 0.7426], ["P", 0.1889, 0.9694, 0.9433], ["O", 0.3511, 0.9785, 0.6771], ["Hf", 0.0959, 0.4166, 0.7657], ["O", 0.2521, 0.8282, 0.8623], ["O", 0.0981, 0.8913, 0.6873], ["P", 0.5002, 0.8214, 0.649], ["O", 0.979, 0.4908, 0.9579], ["O", 0.2856, 0.9682, 0.919], ["O", 0.8306, 0.2126, 0.6372], ["O", 0.3106, 0.4894, 0.7839], ["O", 0.4837, 0.8075, 0.6813], ["Hf", 0.8068, 0.219, 0.7124], ["P", 0.1994, 0.8479, 0.6757], ["O", 0.1905, 0.4419, 0.9021], ["O", 0.4127, 0.7659, 0.9033], ["O", 0.3554, 0.5319, 0.8616], ["Hf", 0.649, 0.9024, 0.7597], ["O", 0.3685, 0.6876, 0.6377], ["O", 0.5562, 0.7102, 0.7906], ["O", 0.5033, 0.9538, 0.6378], ["O", 0.0095, 0.0109, 0.7278], ["O", 0.5516, 0.0447, 0.9008], ["O", 0.0394, 0.2998, 0.8597], ["Hf", 0.3346, 0.7141, 0.8591], ["O", 0.6075, 0.1166, 0.6888], ["P", 0.3903, 0.9775, 0.7611], ["O", 0.2877, 0.1161, 0.9574], ["O", 0.9109, 0.7195, 0.8753], ["O", 0.1204, 0.558, 0.8647], ["O", 0.8082, 0.4904, 0.9211]]}, "definitions": "The barrier for holes is the channel's valence edge less the insulator's, and that for electrons is the insulator's conduction edge less the channel's. By our own rule, the glass's valence edge passes over one filled level for every 20 anions, which in oxides usually puts it 0.2 to 0.7 eV under the highest, and with nitrogen can put it further. Its conduction edge passes over up to as many empty levels that are spread over fewer than ten atoms.", "run_times": ["r²SCAN and HSE06 on the channel's crystal (4 atoms): 11 s on 16 vCPUs (Intel Xeon).", "melt, quench and vibrations of the glass with PET-MAD, 6 runs (104 atoms): 1,494 to 1,848 s each on 4 vCPUs (AMD EPYC).", "r²SCAN relaxation of the glass in the DFT code, 6 runs (104 atoms): 165 to 645 s each on 16 vCPUs (AMD EPYC, Intel Xeon).", "levels of the glass in the DFT code, once with HSE06 and twice with dielectric-dependent PBE0, 6 runs (104 atoms): 415 to 674 s each on 16 vCPUs (AMD EPYC, Intel Xeon).", "melt and quench of the insulator on the channel with PET-MAD, 10 runs (281 atoms): 1,276 to 2,698 s each on 16 vCPUs (AMD EPYC).", "r²SCAN relaxation of the stack in the DFT code, 10 runs (371 atoms): 486 to 1,045 s each on 16 vCPUs (AMD EPYC, Intel Xeon)."]}